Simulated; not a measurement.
{"formula": "Cu2RhSn", "space_group": "P4/mmm", "property": "orbital make-up of the electronic states", "method": {"name": "r²SCAN, with Löwdin's projections of the states", "program": "our DFT code", "known_error": "In our tests on 61 crystals, our DFT code and VASP agreed within 0.05 eV on a centre and 1 point on a share nine times in ten, but another choice of orbitals often changes a share by 10 to 60% of itself, and typically moves a centre by 0.1 eV, or by 0.3 for an early metal's d and 0.7 for a metal's p."}, "notes": ["Our DFT code projects the states on free atoms' orbitals, made orthogonal by Löwdin's method, and our own script averages over energy, so counts and shares are approximate.", "A shell's centre is the mean energy of the middle 80% of its filled states, over all its element's atoms, and its marks are the means around their 10% and 90% points. Its count includes its share of the bonds, so a formally empty shell has one too.", "Energies are from the Fermi level, and states are counted down to −12 eV, or −17 for Sn 5s and Sn 5p. A shell may have gaps between its marks, so its centre is a mean and needn't be a level. Weight in a distant band can pull a mark far out, and the centre too.", "Densities of states are of both spins, and are converged to about 5%, except beside narrow peaks and in dips. Those at the Fermi level are averaged over about 0.1 eV, so beside a steep edge they take in its tail.", "The rest of the states lies in shells that aren't named, such as most elements' outer s, or in no orbital, as between the atoms. Most metals' empty p shells aren't projected on, so their neighbours' counts and shares take in part of that weight.", "These states are calculated without spin–orbit coupling, which would split Sn 5p."], "structure": {"cell": {"a": 3.82, "c": 3.906}, "sites": [["Cu", "2e", 0, 0.5, 0.5], ["Rh", "1a", 0, 0, 0], ["Sn", "1c", 0.5, 0.5, 0]], "relaxed_in": "r²SCAN", "starting_structure": "a calculated one from the Alexandria database"}, "values": {"filled_shells": {"Cu 3d": {"electrons_per_atom": 9.7, "centre_eV": -3.36, "lower_mark_eV": -4.6, "upper_mark_eV": -2.1}, "Rh 4d": {"electrons_per_atom": 8.6, "centre_eV": -2.76, "lower_mark_eV": -5.1, "upper_mark_eV": -1.1}, "Sn 5s": {"electrons_per_atom": 1.4, "centre_eV": -8.63, "lower_mark_eV": -10.7, "upper_mark_eV": -2.5}, "Sn 5p": {"electrons_per_atom": 2.9, "centre_eV": -4.66, "lower_mark_eV": -7.2, "upper_mark_eV": -1.1}}, "states_at_the_fermi_level_per_eV_per_atom": 0.56, "mean_states_per_eV_per_atom_in_ranges_from_the_fermi_level": {"−1.5 to 0 eV": 0.48, "−0.3 to 0 eV": 0.36, "0 to 0.3 eV": 0.61, "0 to 1.5 eV": 0.37}, "shares_at_the_fermi_level_percent": {"Rh 4d": 41, "Sn 5p": 28, "Cu 3d": 16, "Sn 5s": 2, "the rest": 13}, "states_at_the_fermi_level_per_eV_per_atom_of_its_element": {"Cu 3d": 0.18, "Rh 4d": 0.93, "Sn 5s": 0.045, "Sn 5p": 0.63}}, "ground_state": {"method": "r²SCAN", "program": "our DFT code", "energy_above_hull_meV_per_atom": 98, "magnetic_order": "none"}, "notes_on_the_results": {"notes": ["Within 1.5 eV of the Fermi level the density of states, per eV and atom and averaged over about 0.1 eV, is highest (0.92) at −1.35 eV. Within 1.5 eV of the Fermi level it is lowest (0.22) at −0.50 eV."]}, "run_times": {"this_property": ["Our DFT code, r²SCAN single point with density of states (4 atoms, 9×9×9 k-mesh, 17×17×17 k-mesh for the density of states): 41 s on 4 vCPUs (Intel Xeon)."]}}